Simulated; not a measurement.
{"formula": "C5H10Cl2CuN4", "space_group": "P-1", "property": "magnetic ground state among collinear orders", "method": {"name": "r²SCAN+rVV10", "program": "dft", "known_error": "On insulators without a U in our tests, it told rightly whether a magnet has a net moment or is an antiferromagnet in 124 of 135, missed measured ordered moments by 0.4 μB on average, and gave an order to 9 of 22 that really have none. Its competing phases and elements may have used one too. Put on one zero, their energies agreed within 0.13 meV per atom in nine of ten, but about one magnetic run in fifty ended in another state."}, "notes": ["The moments are spins alone, and a site's is that within a sphere whose radius is about 0.4 of its atom's shortest bond.", "A label such as N3 counts that element's sites, in the structure's order.", "r²SCAN binds monovalent Cu in halides too weakly against divalent Cu and the metal, by 0.3 to 0.5 eV for each Cu atom in our tests against measurement. So it makes the real CuCl, CuBr and CuI unstable, and halides with less Cu too stable.", "Without a U, the gap in r²SCAN+rVV10 of a compound with moments on an open d shell can be several times too narrow."], "caution": "Some of these results are doubtful; see the notes after them.", "structure": {"cell": {"a": 5.977, "b": 9.313, "c": 9.487, "alpha": 107.23, "beta": 106.52, "gamma": 97.24}, "sites": [["Cu", "2i", 0.226, 0.4094, 0.4933], ["C", "2i", 0.0781, 0.7237, 0.0279], ["C", "2i", 0.0588, 0.1897, 0.8755], ["C", "2i", 0.1333, 0.2767, 0.7768], ["C", "2i", 0.2754, 0.154, 0.9782], ["C", "2i", 0.415, 0.1224, 0.3925], ["N", "2i", 0.0347, 0.0863, 0.2844], ["N", "2i", 0.1086, 0.9605, 0.2363], ["N", "2i", 0.2292, 0.1914, 0.3844], ["N", "2i", 0.3432, 0.9759, 0.3], ["H", "2i", -0.0222, 0.2995, 0.7002], ["H", "2i", 0.044, 0.3835, 0.0577], ["H", "2i", 0.1401, 0.7902, 0.9633], ["H", "2i", 0.2312, 0.6967, 0.1015], ["H", "2i", 0.2299, 0.2124, 0.7076], ["H", "2i", 0.2211, 0.0827, 0.0409], ["H", "2i", 0.2534, 0.3879, 0.8546], ["H", "2i", 0.3765, 0.0948, 0.9095], ["H", "2i", 0.3913, 0.2631, 0.0646], ["H", "2i", 0.4028, 0.8194, 0.5357], ["Cl", "2i", 0.1663, 0.6264, 0.655], ["Cl", "2i", 0.4009, 0.5465, 0.3312]], "relaxed_in": "r²SCAN+rVV10", "starting_structure": "a measured one from the Crystallography Open Database"}, "values": {"magnetic_order": "ferromagnetic", "kind_of_order_is_decided_in_this_method": false, "net_moment_μB_per_formula_unit": 1.0, "magnetisation_T": 0.05, "site_moments_μB": {"Cu": 0.6, "N3": 0.04, "Cl1": 0.17, "Cl2": 0.1}, "list_of_orders": [{"order": "spins opposed in none of the Cu–Cu pairs at 3.37 Å, none at 3.44 Å, all at 7.81 Å and none at 8.78 Å", "energy_meV_per_magnetic_atom": -0.1}, {"order": "spins opposed in none of the Cu–Cu pairs at 3.37 Å, none at 3.44 Å, none at 7.81 Å and all at 8.78 Å", "energy_meV_per_magnetic_atom": 0.0}, {"order": "spins opposed in none of the Cu–Cu pairs at 3.37 Å, none at 3.44 Å, all at 7.81 Å and all at 8.78 Å", "energy_meV_per_magnetic_atom": 0.0}, {"order": "parallel spins", "energy_meV_per_magnetic_atom": 0}, {"order": "spins opposed in all of the Cu–Cu pairs at 3.37 Å, none at 3.44 Å, none at 7.81 Å and all at 8.78 Å", "energy_meV_per_magnetic_atom": 4.7}]}, "ground_state": {"method": "r²SCAN+rVV10", "program": "dft", "energy_above_hull_meV_per_atom": 276}, "notes_on_the_results": {"notes": ["By their coarse meshes of k-points, the list's energies can be several meV off.", "Its volume ends 7% smaller than in the measured structure from which it began. The calculation leaves out thermal and zero-point expansion.", "The magnetic order is undecided, since the lowest states are too close to rank with confidence. One of them has opposed spins and no net moment, and the values are for another.", "This is the lowest state found from 17 collinear starts. The list's distances and energies, per Cu, are from rougher runs with fewer k-points, on the structure relaxed from parallel spins. With the full k-points, and relaxed only where that promised a gain, the best other state lies within 0.1 meV per Cu of it. The list leaves out further states, from +0.3 up."]}}